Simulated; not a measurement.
{"formula": "MgPd2Zn5", "space_group": "Pbam", "property": "electric field gradients and quadrupole couplings", "method": {"name": "r²SCAN", "program": "our DFT code", "known_error": "In our tests on 74 crystals, 83 quadrupole couplings of various elements lay typically 10% from the measured ones, and within 25% four times in five, though small ones can be far off."}, "notes": ["The gradients are for atoms at rest. Vzz is the tensor's principal value of largest size. A coupling is the size of eQVzz/h, for the isotope's tabulated quadrupole moment Q (Stone, IAEA, INDC(NDS)-0833, 2021). A site's number counts its element's sites in the structure's order.", "The gradient at Pd is what is left of large parts that cancel. In our repeats of gradients over 0.3 × 10²¹ V/m² that passed our other checks, our DFT code's and VASP's sizes differed by over a quarter at 3 of 36 sites of Pd and 12 of 55 of Pt."], "caution": "Some of these results are doubtful; see the notes after them.", "structure": {"cell": {"a": 5.534, "b": 11.026, "c": 3.771}, "sites": [["Mg", "2a", 0, 0, 0], ["Pd", "4h", 0.2443, 0.1269, 0.5], ["Zn", "2c", 0, 0.5, 0], ["Zn", "4g", 0.0028, 0.7455, 0], ["Zn", "4h", 0.2402, 0.3716, 0.5]], "relaxed_in": "r²SCAN", "starting_structure": "a calculated one from the Alexandria database"}, "values": {"sites": {"Mg": {"Vzz_1e21_V_per_m2": 0.82, "asymmetry": 0.06, "isotope": "25Mg", "quadrupole_coupling_size_MHz": 3.93, "highest_NQR_line_MHz": 1.18}, "Pd": {"Vzz_1e21_V_per_m2": -0.67, "asymmetry": 0.45, "isotope": "105Pd", "quadrupole_coupling_size_MHz": 10.6, "highest_NQR_line_MHz": 3.08}, "Zn1": {"Vzz_1e21_V_per_m2": -1.47, "asymmetry": 0.65, "Vzz_axis": "at 36° to its shortest bond (to Zn)", "isotope": "67Zn", "quadrupole_coupling_size_MHz": 4.34, "highest_NQR_line_MHz": 1.22}, "Zn2": {"Vzz_1e21_V_per_m2": 1.76, "asymmetry": 0.38, "Vzz_axis": "at 45° to its shortest bond (to Zn)", "isotope": "67Zn", "quadrupole_coupling_size_MHz": 5.2, "highest_NQR_line_MHz": 1.52}, "Zn3": {"Vzz_1e21_V_per_m2": 1.99, "asymmetry": 0.25, "Vzz_axis": "along c", "isotope": "67Zn", "quadrupole_coupling_size_MHz": 5.86, "highest_NQR_line_MHz": 1.74}}}, "ground_state": {"method": "r²SCAN", "program": "our DFT code", "energy_above_hull_meV_per_atom": 46, "magnetic_order": "none"}, "notes_on_the_results": {"notes": ["At Mg and Pd, a coarser mesh of k-points may change the gradient by up to a quarter, or by 0.04 × 10²¹ V/m² where it is small."]}, "run_times": {"this_property": ["Our DFT code, r²SCAN single point with electric field gradients, 2 runs (16 atoms): 15 s (420 k-points) and 23 s (768 k-points) on 16 vCPUs (AMD EPYC)."]}}